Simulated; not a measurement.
{"material": "amorphous Ta₀.₈Si₀.₂O₁.₄₆N₀.₆₃ on Si", "family": "amorphous insulators on silicon, germanium and other cubic channels", "design": {"channel": "Si", "host": "Ta", "guest": "Si", "share": 0.2, "nitrogen": 0.3}, "what": "one periodic stack of amorphous Ta₀.₈Si₀.₂O₁.₄₆N₀.₆₃ and Si(001), with two interfaces", "formula": "Ta28N26O61Si95", "method": "A stack is periodic, with two abrupt interfaces on Si(001), and has no native oxide, interlayer, hydrogen or fixed charge. The insulator has just enough extra anions to take the electrons of the faces' cut bonds. The insulator was melted and quenched between the faces by the learned potential PET-MAD, with every mass set to 25 u, under restraints that keep the channel whole, its back bonds free of anions, the anions apart and the film unpolarised. Then r²SCAN relaxed it for up to about eight steps at one k-point, with the channel's inner planes held, and lined up the two sides by the potentials at their atoms. The insulator's edges are medians over 6 cells of the glass alone, which PET-MAD quenched and r²SCAN relaxed. They are from PBE0 with 1/ε∞ of exact exchange, in one snapshot of PET-MAD's zero-point and 300 K vibrations. The channel's edges are HSE06's at r²SCAN's lattice, with the valence edge raised as spin–orbit coupling raises r²SCAN's. The code is our DFT code, but for the channel's lattice and spin–orbit shift and the glass's ε∞, which are VASP's.", "check_against_measurements": {"summary": "This method failed its check, against internal photoemission from one group on 12 channels and photoemission from seven groups on silicon. Between channels, a change in the insulator's conduction edge over the channel's valence edge was 0.68 eV off (root mean square), where 0.5 was allowed and predicting no change gives 0.70. A change of insulator was 0.69 eV off for electrons, against 0.64, and 0.87 for holes, against 0.92. Without silica, both were about twice as far off as predicting no change. Against internal photoemission, the conduction edges of insulators other than silica lay 0.5 eV too low on silicon, on average, and 0.5 eV too high on germanium. Barriers for holes were 0.7 eV too high on average, and Al₂O₃'s and HfO₂'s on silicon 0.9 to 2.3 eV too high. Nine of the alloy channels weren't compared, SiGe among them. The channel's gap, which the barrier for electrons subtracts, is unchecked, as are the density, the permittivity and the bonds.", "properties": {}}, "caveats": ["The potential feels no long-range field, and it sets where the ions near the interface end up, and so the interface's dipole. Melting eight pairs again in r²SCAN moved their mean barriers by up to 0.7 eV, and the standard errors leave that out.", "A stack has a gap if r²SCAN gives it over 0.3 eV at its one k-point. The others are averaged in, and the mean is unsound if they are the majority.", "By our own rule, a cell is partly crystallised if its cations' strongest Bragg peak is over half a perfect crystal's. Glassy ones have 0.15 to 0.4 of it, and some lie between.", "The hybrid's gaps of these glasses can miss those of real films by about 2 eV either way. Silica's is 9.9 eV against a measured 8.9 (Afanas'ev and Stesmans, 2000)."], "against_photoemission": "This very pair wasn't compared. In the check's Ta₂O₅ on Si, the barrier for holes is 0.53 eV above one group's measured value. Nitrogen moves the valence edge, and this design may miss by another amount.", "this_stack": {"electron_barrier_ev": -0.246, "hole_barrier_ev": 3.257, "r2scan_gap_at_one_k_point_ev": 0.087}, "mean_of_all_stacks": {"electron_barrier_ev": 0.299, "hole_barrier_ev": 2.713, "percent_with_a_gap": 70.0}, "partly_crystallised": false, "strongest_bragg_peak_of_the_cations": 0.254, "mean_atom_of_the_channel_faces": {"bonds_to_insulator_anions": 2.0, "bonds_to_insulator_cations": 0.0, "bonds_along_the_face": 0.0, "share_with_under_four_bonds": 0.0}, "largest_force_left_ev_angstrom": 0.1, "quench_ps": 13.8, "structure_from_learned_potential": {"lattice_angstrom": [[10.88, 0.0, 0.0], [0.0, 10.88, 0.0], [0.0, 0.0, 31.035]], "sites_fractional": [["Si", 0.0133, 0.0257, 0.4351], ["Si", 0.236, 0.222, 0.4412], ["Si", 0.9838, 0.4799, 0.429], ["Si", 0.2473, 0.768, 0.4362], ["Si", 0.46, 0.9683, 0.4355], ["Si", 0.7523, 0.281, 0.4352], ["Si", 0.5106, 0.5105, 0.4431], ["Si", 0.7149, 0.7275, 0.4422], ["Si", 0.1365, 0.3694, 0.3942], ["Si", 0.3667, 0.1182, 0.3923], ["Si", 0.1174, 0.8808, 0.3917], ["Si", 0.3674, 0.6207, 0.3988], ["Si", 0.6101, 0.381, 0.3925], ["Si", 0.8619, 0.126, 0.3947], ["Si", 0.6153, 0.8684, 0.3957], ["Si", 0.8676, 0.6322, 0.3956], ["Si", 0.9983, 0.2483, 0.3513], ["Si", 0.2456, 0.998, 0.348], ["Si", 0.9958, 0.7496, 0.3507], ["Si", 0.2523, 0.4994, 0.3511], ["Si", 0.4954, 0.2453, 0.3506], ["Si", 0.7433, 0.9951, 0.352], ["Si", 0.4941, 0.7427, 0.3517], ["Si", 0.7475, 0.5014, 0.3506], ["Si", 0.125, 0.125, 0.3067], ["Si", 0.375, 0.375, 0.3067], ["Si", 0.125, 0.625, 0.3067], ["Si", 0.375, 0.875, 0.3067], ["Si", 0.625, 0.125, 0.3067], ["Si", 0.875, 0.375, 0.3067], ["Si", 0.625, 0.625, 0.3067], ["Si", 0.875, 0.875, 0.3067], ["Si", 0.0, 0.0, 0.2629], ["Si", 0.25, 0.25, 0.2629], ["Si", 0.0, 0.5, 0.2629], ["Si", 0.25, 0.75, 0.2629], ["Si", 0.5, 0.0, 0.2629], ["Si", 0.75, 0.25, 0.2629], ["Si", 0.5, 0.5, 0.2629], ["Si", 0.75, 0.75, 0.2629], ["Si", 0.125, 0.375, 0.2191], ["Si", 0.375, 0.125, 0.2191], ["Si", 0.125, 0.875, 0.2191], ["Si", 0.375, 0.625, 0.2191], ["Si", 0.625, 0.375, 0.2191], ["Si", 0.875, 0.125, 0.2191], ["Si", 0.625, 0.875, 0.2191], ["Si", 0.875, 0.625, 0.2191], ["Si", 0.0, 0.25, 0.1753], ["Si", 0.25, 0.0, 0.1753], ["Si", 0.0, 0.75, 0.1753], ["Si", 0.25, 0.5, 0.1753], ["Si", 0.5, 0.25, 0.1753], ["Si", 0.75, 0.0, 0.1753], ["Si", 0.5, 0.75, 0.1753], ["Si", 0.75, 0.5, 0.1753], ["Si", 0.125, 0.125, 0.1315], ["Si", 0.375, 0.375, 0.1315], ["Si", 0.125, 0.625, 0.1315], ["Si", 0.375, 0.875, 0.1315], ["Si", 0.625, 0.125, 0.1315], ["Si", 0.875, 0.375, 0.1315], ["Si", 0.625, 0.625, 0.1315], ["Si", 0.875, 0.875, 0.1315], ["Si", 0.0027, 0.9987, 0.0896], ["Si", 0.2487, 0.2537, 0.0882], ["Si", 0.9982, 0.5026, 0.0852], ["Si", 0.2516, 0.7457, 0.0858], ["Si", 0.5028, 0.9984, 0.0863], ["Si", 0.749, 0.2527, 0.0868], ["Si", 0.4973, 0.5004, 0.0859], ["Si", 0.745, 0.7554, 0.0857], ["Si", 0.126, 0.3749, 0.0417], ["Si", 0.3782, 0.1307, 0.0461], ["Si", 0.1301, 0.8805, 0.0452], ["Si", 0.3674, 0.6161, 0.0387], ["Si", 0.6302, 0.3821, 0.0418], ["Si", 0.8773, 0.1217, 0.0469], ["Si", 0.6182, 0.8753, 0.0373], ["Si", 0.8724, 0.6325, 0.042], ["Si", 0.0222, 0.2215, 0.0037], ["Si", 0.2372, 0.0271, 0.0022], ["Si", 0.9852, 0.7816, 0.0018], ["Si", 0.2685, 0.4594, 0.9903], ["Si", 0.4873, 0.268, 0.0014], ["Si", 0.7793, 0.9863, 0.9988], ["Si", 0.5047, 0.7236, 0.9939], ["Si", 0.7181, 0.5402, 0.9967], ["N", 0.0583, 0.1862, 0.637], ["O", 0.3805, 0.3604, 0.7643], ["Ta", 0.6687, 0.564, 0.7139], ["Ta", 0.8755, 0.1579, 0.9095], ["O", 0.8804, 0.8817, 0.9858], ["O", 0.9991, 0.4581, 0.6305], ["O", 0.567, 0.9311, 0.9341], ["O", 0.1229, 0.0005, 0.8163], ["O", 0.6207, 0.6123, 0.4479], ["Ta", 0.2671, 0.4393, 0.8784], ["O", 0.6469, 0.4445, 0.5629], ["O", 0.5069, 0.5894, 0.6566], ["O", 0.2572, 0.1916, 0.7054], ["O", 0.6811, 0.7431, 0.6987], ["O", 0.8854, 0.9257, 0.6782], ["Ta", 0.6906, 0.9037, 0.674], ["N", 0.8891, 0.33, 0.878], ["O", 0.7322, 0.7751, 0.4917], ["O", 0.4309, 0.7864, 0.8668], ["O", 0.4147, 0.8373, 0.6203], ["Ta", 0.584, 0.0904, 0.9146], ["N", 0.998, 0.0646, 0.888], ["Ta", 0.1651, 0.0613, 0.7624], ["O", 0.5227, 0.2553, 0.5425], ["O", 0.4105, 0.7706, 0.9556], ["O", 0.3639, 0.111, 0.6442], ["O", 0.383, 0.3643, 0.9849], ["O", 0.4145, 0.475, 0.5851], ["O", 0.5438, 0.2045, 0.9576], ["O", 0.8875, 0.3594, 0.4379], ["O", 0.0067, 0.5591, 0.8964], ["O", 0.5167, 0.8212, 0.5448], ["O", 0.2502, 0.6395, 0.8862], ["Ta", 0.9243, 0.0301, 0.5345], ["O", 0.266, 0.7961, 0.5584], ["O", 0.5301, 0.9558, 0.6912], ["N", 0.8846, 0.4398, 0.5616], ["Ta", 0.9184, 0.6005, 0.5899], ["Ta", 0.9016, 0.36, 0.5087], ["O", 0.2146, 0.4621, 0.9402], ["Ta", 0.0894, 0.7141, 0.9014], ["N", 0.9475, 0.9738, 0.4795], ["Ta", 0.11, 0.5326, 0.6712], ["N", 0.3031, 0.241, 0.4914], ["O", 0.8264, 0.5771, 0.7369], ["O", 0.2763, 0.5482, 0.7479], ["Si", 0.4049, 0.5033, 0.7777], ["N", 0.8142, 0.2405, 0.6314], ["Si", 0.3931, 0.8664, 0.5691], ["N", 0.0027, 0.5025, 0.4832], ["N", 0.2352, 0.6397, 0.6439], ["O", 0.442, 0.0538, 0.8835], ["Si", 0.9783, 0.3665, 0.834], ["O", 0.5567, 0.2916, 0.636], ["O", 0.0756, 0.6671, 0.7158], ["Si", 0.0847, 0.9534, 0.8654], ["Si", 0.6045, 0.3671, 0.5196], ["Ta", 0.2332, 0.2365, 0.6386], ["N", 0.0626, 0.7371, 0.9578], ["Ta", 0.0286, 0.8214, 0.6835], ["O", 0.7345, 0.0851, 0.6827], ["Ta", 0.5616, 0.4497, 0.6163], ["O", 0.3685, 0.0099, 0.5594], ["O", 0.3543, 0.8664, 0.4525], ["N", 0.9897, 0.703, 0.6378], ["O", 0.5259, 0.559, 0.7525], ["N", 0.6136, 0.6312, 0.9768], ["Si", 0.3407, 0.6854, 0.8455], ["Ta", 0.9315, 0.4258, 0.9269], ["Ta", 0.2222, 0.3523, 0.7348], ["N", 0.958, 0.2711, 0.9562], ["O", 0.0325, 0.0827, 0.7209], ["Ta", 0.6905, 0.2842, 0.6837], ["O", 0.5401, 0.2081, 0.7117], ["O", 0.7655, 0.0694, 0.9536], ["N", 0.2325, 0.3948, 0.6696], ["O", 0.1683, 0.2284, 0.7764], ["N", 0.4887, 0.4427, 0.4927], ["Ta", 0.4225, 0.0903, 0.7015], ["O", 0.1182, 0.13, 0.4469], ["N", 0.0432, 0.6592, 0.5528], ["O", 0.1236, 0.8768, 0.7372], ["O", 0.1463, 0.8902, 0.6489], ["O", 0.7053, 0.3845, 0.7379], ["N", 0.0297, 0.9263, 0.5697], ["O", 0.3656, 0.7718, 0.7159], ["O", 0.1237, 0.3765, 0.8486], ["Ta", 0.4208, 0.1298, 0.5187], ["N", 0.6994, 0.4637, 0.6623], ["Ta", 0.3905, 0.8984, 0.9142], ["O", 0.3081, 0.9914, 0.9584], ["Ta", 0.6926, 0.8295, 0.5489], ["O", 0.7789, 0.6907, 0.5756], ["N", 0.3789, 0.5374, 0.8304], ["Ta", 0.9185, 0.1248, 0.6774], ["O", 0.1566, 0.7072, 0.473], ["O", 0.0012, 0.8258, 0.8649], ["N", 0.9585, 0.2162, 0.5407], ["O", 0.1275, 0.1228, 0.9885], ["O", 0.2058, 0.8895, 0.8896], ["Si", 0.1099, 0.5988, 0.5061], ["Ta", 0.897, 0.4117, 0.7539], ["O", 0.9356, 0.4923, 0.8083], ["Ta", 0.226, 0.73, 0.7503], ["N", 0.7281, 0.3165, 0.4907], ["Ta", 0.9464, 0.2948, 0.6007], ["N", 0.0564, 0.4293, 0.7259], ["O", 0.8687, 0.262, 0.7107], ["O", 0.3331, 0.0207, 0.7502], ["N", 0.257, 0.7507, 0.8063], ["N", 0.7585, 0.9835, 0.5463], ["O", 0.6715, 0.8714, 0.6183], ["N", 0.5097, 0.0539, 0.4771], ["N", 0.2284, 0.5075, 0.518], ["O", 0.7922, 0.4806, 0.954], ["Ta", 0.3824, 0.7097, 0.6592], ["O", 0.7168, 0.1362, 0.8785], ["Ta", 0.1159, 0.7989, 0.5915], ["Ta", 0.3396, 0.3969, 0.5337], ["O", 0.9376, 0.2771, 0.7937], ["O", 0.3692, 0.3198, 0.8835], ["O", 0.2643, 0.2847, 0.5822]]}, "structure_after_r2scan": {"lattice_angstrom": [[10.88, 0.0, 0.0], [0.0, 10.88, 0.0], [0.0, 0.0, 31.035]], "sites_fractional": [["Si", 0.0191, 0.0266, 0.4351], ["Si", 0.2406, 0.2206, 0.4427], ["Si", 0.9907, 0.4811, 0.4298], ["Si", 0.2548, 0.7675, 0.4365], ["Si", 0.4644, 0.9666, 0.4359], ["Si", 0.7618, 0.2814, 0.4355], ["Si", 0.5189, 0.5119, 0.444], ["Si", 0.7213, 0.7265, 0.4427], ["Si", 0.1413, 0.3697, 0.3949], ["Si", 0.3708, 0.1178, 0.3936], ["Si", 0.1222, 0.8798, 0.3928], ["Si", 0.3727, 0.6198, 0.3996], ["Si", 0.6158, 0.3801, 0.3938], ["Si", 0.8671, 0.1253, 0.395], ["Si", 0.6203, 0.8677, 0.397], ["Si", 0.8715, 0.6311, 0.3964], ["Si", 0.0003, 0.2503, 0.3513], ["Si", 0.2476, 0.9994, 0.3485], ["Si", 0.9982, 0.7507, 0.3509], ["Si", 0.2548, 0.5006, 0.3511], ["Si", 0.4973, 0.2464, 0.351], ["Si", 0.7453, 0.9959, 0.352], ["Si", 0.497, 0.744, 0.352], ["Si", 0.7495, 0.5021, 0.3508], ["Si", 0.125, 0.125, 0.3067], ["Si", 0.375, 0.375, 0.3067], ["Si", 0.125, 0.625, 0.3067], ["Si", 0.375, 0.875, 0.3067], ["Si", 0.625, 0.125, 0.3067], ["Si", 0.875, 0.375, 0.3067], ["Si", 0.625, 0.625, 0.3067], ["Si", 0.875, 0.875, 0.3067], ["Si", 0.0, 0.0, 0.2629], ["Si", 0.25, 0.25, 0.2629], ["Si", 0.0, 0.5, 0.2629], ["Si", 0.25, 0.75, 0.2629], ["Si", 0.5, 0.0, 0.2629], ["Si", 0.75, 0.25, 0.2629], ["Si", 0.5, 0.5, 0.2629], ["Si", 0.75, 0.75, 0.2629], ["Si", 0.125, 0.375, 0.2191], ["Si", 0.375, 0.125, 0.2191], ["Si", 0.125, 0.875, 0.2191], ["Si", 0.375, 0.625, 0.2191], ["Si", 0.625, 0.375, 0.2191], ["Si", 0.875, 0.125, 0.2191], ["Si", 0.625, 0.875, 0.2191], ["Si", 0.875, 0.625, 0.2191], ["Si", 0.0, 0.25, 0.1753], ["Si", 0.25, 0.0, 0.1753], ["Si", 0.0, 0.75, 0.1753], ["Si", 0.25, 0.5, 0.1753], ["Si", 0.5, 0.25, 0.1753], ["Si", 0.75, 0.0, 0.1753], ["Si", 0.5, 0.75, 0.1753], ["Si", 0.75, 0.5, 0.1753], ["Si", 0.125, 0.125, 0.1315], ["Si", 0.375, 0.375, 0.1315], ["Si", 0.125, 0.625, 0.1315], ["Si", 0.375, 0.875, 0.1315], ["Si", 0.625, 0.125, 0.1315], ["Si", 0.875, 0.375, 0.1315], ["Si", 0.625, 0.625, 0.1315], ["Si", 0.875, 0.875, 0.1315], ["Si", 0.0037, 0.998, 0.0899], ["Si", 0.2497, 0.2526, 0.0886], ["Si", 0.999, 0.5022, 0.0859], ["Si", 0.2522, 0.745, 0.0865], ["Si", 0.5039, 0.9977, 0.0868], ["Si", 0.7499, 0.2518, 0.0875], ["Si", 0.4983, 0.4997, 0.0862], ["Si", 0.7463, 0.7548, 0.0858], ["Si", 0.126, 0.3749, 0.0425], ["Si", 0.3793, 0.1291, 0.0469], ["Si", 0.132, 0.8795, 0.0457], ["Si", 0.368, 0.6171, 0.0395], ["Si", 0.633, 0.3809, 0.0424], ["Si", 0.8786, 0.1224, 0.0476], ["Si", 0.6202, 0.8771, 0.0376], ["Si", 0.8757, 0.6313, 0.0422], ["Si", 0.0242, 0.2205, 0.0048], ["Si", 0.238, 0.0264, 0.0037], ["Si", 0.9876, 0.7811, 0.0029], ["Si", 0.2706, 0.4595, 0.9932], ["Si", 0.4882, 0.2682, 0.0037], ["Si", 0.7833, 0.9859, 0.0005], ["Si", 0.5089, 0.724, 0.9964], ["Si", 0.7227, 0.5372, 0.9983], ["N", 0.0721, 0.1823, 0.6396], ["O", 0.3941, 0.3552, 0.7676], ["Ta", 0.6819, 0.5585, 0.7142], ["Ta", 0.8799, 0.1583, 0.91], ["O", 0.8824, 0.8802, 0.987], ["O", 0.0175, 0.453, 0.6311], ["O", 0.5704, 0.9318, 0.9362], ["O", 0.1293, 0.9962, 0.8164], ["O", 0.6271, 0.6134, 0.4532], ["Ta", 0.2701, 0.4412, 0.8813], ["O", 0.6601, 0.4412, 0.5632], ["O", 0.526, 0.5826, 0.6592], ["O", 0.268, 0.1854, 0.7077], ["O", 0.6962, 0.7389, 0.7002], ["O", 0.9019, 0.9202, 0.6795], ["Ta", 0.707, 0.8998, 0.6756], ["N", 0.8936, 0.3304, 0.8793], ["O", 0.7477, 0.7775, 0.492], ["O", 0.4331, 0.7881, 0.8673], ["O", 0.4293, 0.8358, 0.6232], ["Ta", 0.5904, 0.0921, 0.9168], ["N", 0.0041, 0.0665, 0.8884], ["Ta", 0.1791, 0.0584, 0.7636], ["O", 0.5336, 0.2525, 0.5433], ["O", 0.4171, 0.7695, 0.9567], ["O", 0.3784, 0.1086, 0.6469], ["O", 0.3849, 0.3646, 0.9868], ["O", 0.4265, 0.468, 0.588], ["O", 0.547, 0.2035, 0.9602], ["O", 0.8982, 0.3579, 0.4401], ["O", 0.0143, 0.5589, 0.8971], ["O", 0.5335, 0.8194, 0.5478], ["O", 0.2563, 0.6393, 0.8876], ["Ta", 0.9386, 0.0281, 0.5347], ["O", 0.287, 0.7859, 0.5608], ["O", 0.546, 0.9521, 0.6931], ["N", 0.8987, 0.4358, 0.5632], ["Ta", 0.9351, 0.596, 0.591], ["Ta", 0.9134, 0.3572, 0.5095], ["O", 0.2156, 0.464, 0.9427], ["Ta", 0.0942, 0.7164, 0.9024], ["N", 0.9516, 0.9739, 0.4798], ["Ta", 0.1233, 0.5276, 0.6737], ["N", 0.3089, 0.2392, 0.4938], ["O", 0.8411, 0.5714, 0.7362], ["O", 0.2919, 0.5428, 0.7495], ["Si", 0.4185, 0.4992, 0.7801], ["N", 0.8295, 0.2339, 0.6326], ["Si", 0.4096, 0.8638, 0.5717], ["N", 0.0131, 0.5016, 0.4845], ["N", 0.257, 0.6386, 0.654], ["O", 0.4463, 0.0552, 0.8864], ["Si", 0.9846, 0.3642, 0.8359], ["O", 0.5725, 0.2864, 0.6375], ["O", 0.0861, 0.665, 0.7184], ["Si", 0.0873, 0.9527, 0.866], ["Si", 0.6146, 0.3643, 0.5198], ["Ta", 0.2478, 0.2314, 0.6403], ["N", 0.067, 0.7356, 0.9589], ["Ta", 0.0461, 0.8171, 0.6837], ["O", 0.7499, 0.082, 0.6857], ["Ta", 0.5768, 0.4444, 0.6166], ["O", 0.3792, 0.0063, 0.5626], ["O", 0.3594, 0.8662, 0.4544], ["N", 0.0111, 0.6933, 0.6394], ["O", 0.5411, 0.5513, 0.7545], ["N", 0.6167, 0.6292, 0.9801], ["Si", 0.3458, 0.6844, 0.8466], ["Ta", 0.9368, 0.4273, 0.928], ["Ta", 0.238, 0.3463, 0.7373], ["N", 0.9596, 0.271, 0.9572], ["O", 0.0428, 0.0803, 0.724], ["Ta", 0.7044, 0.2783, 0.6848], ["O", 0.5545, 0.2032, 0.714], ["O", 0.7694, 0.0686, 0.9547], ["N", 0.2463, 0.3889, 0.672], ["O", 0.183, 0.2258, 0.779], ["N", 0.4977, 0.4412, 0.4941], ["Ta", 0.4377, 0.0851, 0.7039], ["O", 0.122, 0.13, 0.4508], ["N", 0.0572, 0.6557, 0.5538], ["O", 0.1489, 0.8769, 0.7343], ["O", 0.1582, 0.8864, 0.647], ["O", 0.7178, 0.3792, 0.739], ["N", 0.0506, 0.9235, 0.5674], ["O", 0.3939, 0.7662, 0.7207], ["O", 0.1297, 0.3732, 0.8511], ["Ta", 0.4284, 0.1272, 0.5209], ["N", 0.7167, 0.4576, 0.663], ["Ta", 0.3961, 0.8983, 0.9161], ["O", 0.309, 0.9873, 0.9598], ["Ta", 0.7093, 0.8254, 0.5494], ["O", 0.7972, 0.6899, 0.5774], ["N", 0.3866, 0.537, 0.8321], ["Ta", 0.9333, 0.121, 0.6788], ["O", 0.168, 0.7077, 0.475], ["O", 0.0031, 0.8264, 0.8659], ["N", 0.971, 0.2134, 0.542], ["O", 0.1287, 0.1213, 0.9895], ["O", 0.2079, 0.8886, 0.8903], ["Si", 0.1219, 0.597, 0.5064], ["Ta", 0.9097, 0.408, 0.7548], ["O", 0.9417, 0.4888, 0.8093], ["Ta", 0.2433, 0.7247, 0.7495], ["N", 0.7388, 0.3137, 0.4918], ["Ta", 0.9613, 0.2894, 0.6016], ["N", 0.0729, 0.4274, 0.7282], ["O", 0.8835, 0.2608, 0.7115], ["O", 0.3504, 0.0212, 0.7537], ["N", 0.2597, 0.7437, 0.8062], ["N", 0.7764, 0.9797, 0.5501], ["O", 0.6873, 0.8681, 0.6204], ["N", 0.5118, 0.0494, 0.4792], ["N", 0.2393, 0.5056, 0.52], ["O", 0.797, 0.4813, 0.9547], ["Ta", 0.4074, 0.7092, 0.6634], ["O", 0.7208, 0.1382, 0.8796], ["Ta", 0.1329, 0.7964, 0.5899], ["Ta", 0.3506, 0.3949, 0.5345], ["O", 0.9487, 0.2743, 0.7951], ["O", 0.3757, 0.3257, 0.8881], ["O", 0.2755, 0.2816, 0.5842]]}, "definitions": "The barrier for holes is the channel's valence edge less the insulator's, and that for electrons is the insulator's conduction edge less the channel's. By our own rule, the glass's valence edge passes over one filled level for every 20 anions, which in oxides usually puts it 0.2 to 0.7 eV under the highest, and with nitrogen can put it further. Its conduction edge passes over up to as many empty levels that are spread over fewer than ten atoms.", "run_times": ["r²SCAN and HSE06 on the channel's crystal in our DFT code (8 atoms): 26 s on 16 vCPUs (Intel Xeon).", "melt, quench and vibrations of the glass with PET-MAD, 6 runs (108 atoms): 2,252 to 3,412 s each on 4 vCPUs (AMD EPYC).", "r²SCAN relaxation of the glass in our DFT code, 6 runs (108 atoms): 176 to 829 s each on 16 vCPUs (AMD EPYC, Intel Xeon).", "levels of the glass in our DFT code, once with HSE06 and twice with dielectric-dependent PBE0, 6 runs (108 atoms): 204 to 554 s each on 16 vCPUs (AMD EPYC, Intel Xeon).", "melt and quench of the insulator on the channel with PET-MAD, 10 runs (210 atoms): 509 to 2,098 s each on 16 vCPUs (AMD EPYC, Intel Xeon).", "r²SCAN relaxation of the stack in our DFT code, 10 runs (210 atoms): 79 to 301 s each on 16 vCPUs (AMD EPYC, Intel Xeon)."]}